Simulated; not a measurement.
{"formula": "KBS4O14", "space_group": "Cc", "property": "effective masses", "method": {"name": "r²SCAN without spin–orbit coupling or phonons, as the bare bands' conductivity masses, averaged over each edge's carriers at 300 K", "program": "The DFT code and BoltzTraP2 26.3.1", "known_error": "We have no test on bands as narrow as its holes', whose masses depend strongly on the functional, and whose real carriers often hop as small polarons, while in our tests the electrons' masses of 12 semiconductors were 8% off HSE06's."}, "notes": ["A carrier's mass is the harmonic mean over directions.", "The distance to the next band is the least at one k-point, among the states within 0.1 eV of the edge.", "A density-of-states mass gives the effective density of states at 300 K, and can lie under the conductivity mass where a band isn't parabolic.", "Values are capped at 50 mₑ. A heavier mass is only rough, and the interpolation's noise can make it far too light.", "Coordinates of k are in the reciprocal axes of the conventional cell.", "The remaining notes are on the crystal's structure and ground state.", "The gap in r²SCAN is typically 20 to 30% too narrow, by our tests."], "structure": {"cell": {"a": 11.512, "b": 14.755, "c": 13.786, "beta": 94.48}, "sites": [["K", "4a", 0.0008, 0.0144, 0.0005], ["K", "4a", 0.0871, 0.4684, 0.577], ["B", "4a", 0.2594, 0.237, 0.8075], ["B", "4a", 0.3086, 0.2175, 0.295], ["S", "4a", 0.1491, 0.0799, 0.7625], ["S", "4a", 0.1815, 0.2168, 0.4501], ["S", "4a", 0.227, 0.4086, 0.8488], ["S", "4a", 0.2828, 0.1575, 0.1159], ["S", "4a", 0.3185, 0.3443, 0.1559], ["S", "4a", 0.3717, 0.3566, 0.7017], ["S", "4a", 0.3901, 0.0894, 0.8233], ["S", "4a", 0.4309, 0.2027, 0.4608], ["O", "4a", 0.053, 0.0411, 0.8059], ["O", "4a", 0.122, 0.133, 0.435], ["O", "4a", 0.133, 0.2876, 0.5032], ["O", "4a", 0.134, 0.4266, 0.7777], ["O", "4a", 0.1558, 0.1811, 0.7893], ["O", "4a", 0.1643, 0.0659, 0.6625], ["O", "4a", 0.1971, 0.1097, 0.0572], ["O", "4a", 0.2201, 0.2561, 0.3545], ["O", "4a", 0.2273, 0.4048, 0.1755], ["O", "4a", 0.2317, 0.3078, 0.8772], ["O", "4a", 0.2444, 0.4619, 0.9345], ["O", "4a", 0.2536, 0.2634, 0.0913], ["O", "4a", 0.2546, 0.1537, 0.2231], ["O", "4a", 0.2627, 0.0401, 0.8274], ["O", "4a", 0.2868, 0.2779, 0.7138], ["O", "4a", 0.3072, 0.1901, 0.5088], ["O", "4a", 0.3296, 0.4081, 0.6188], ["O", "4a", 0.3504, 0.4177, 0.799], ["O", "4a", 0.3582, 0.1863, 0.8542], ["O", "4a", 0.3657, 0.2927, 0.2471], ["O", "4a", 0.398, 0.1693, 0.3561], ["O", "4a", 0.4034, 0.1423, 0.1068], ["O", "4a", 0.4146, 0.3747, 0.1063], ["O", "4a", 0.4223, 0.0868, 0.7261], ["O", "4a", 0.4586, 0.2967, 0.4623], ["O", "4a", 0.4594, 0.0486, 0.9006], ["O", "4a", 0.4901, 0.3304, 0.7138], ["O", "4a", 0.5067, 0.1388, 0.5089]], "relaxed_in": "r²SCAN", "starting_structure": "a calculated one from the Materials Project"}, "values": {"electron_mass_mₑ": 0.79, "electron_masses_by_direction_mₑ": {"along a": 0.72, "along b": 0.82, "normal to the ab plane": 0.84}, "electron_density_of_states_mass_mₑ": 0.77, "effective_density_of_conduction_states_at_300_K_per_cm3": 1.7e+19, "conduction_bottom_at": "Γ", "distance_to_the_next_conduction_band_eV": 0.34, "hole_mass_mₑ": "over 50", "hole_masses_by_direction_mₑ": {"at 14° from [10−1]": "over 50", "at 4° from [101]": "over 50", "along b": "over 50"}, "hole_density_of_states_mass_mₑ": 21, "effective_density_of_valence_states_at_300_K_per_cm3": 2.4e+21, "valence_top_at": "zone-boundary point k = (0.5, 0.5, −0.5)", "distance_to_the_next_valence_band_eV": 0.0}, "ground_state": {"method": "r²SCAN", "program": "dft", "energy_above_hull_meV_per_atom": 0, "magnetic_order": "none"}, "notes_on_the_results": {"notes": ["Holes, whose edge lies at the zone-boundary point k = (0.5, 0.5, −0.5): 120 mₑ at 14° from [10−1], 460 at 4° from [101] and 1100 along b, with a harmonic mean of 260. Their density-of-states mass, with all bands and valleys, is 20.8 mₑ. At the edge's own wavevector, the next band lies 0.02 eV lower. Among the states within 0.1 eV of the edge, that vertical distance falls to zero."]}, "run_times": {"this_property": ["r²SCAN single point with band energies, 7 runs (80 atoms, 8 k-points): from 22 s (bands at 17 k-points) to 20 min (bands at 320 k-points) on 16 vCPUs, summing to 52 min.", "BoltzTraP2, band interpolation and Boltzmann transport (80 atoms, 24 bands, 354 irreducible k-points): 11 s on 4 vCPUs (AMD EPYC).", "Together these used 14 vCPU-hours."]}}